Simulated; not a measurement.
{"formula": "SiP2O7", "space_group": "P6_3/m", "property": "elastic stiffness", "method": {"name": "r²SCAN, from the stresses under strains of about 1% with the atoms relaxed, at 0 K", "program": "dft", "known_error": "In our tests of r²SCAN on semiconductors and insulators without moments, the bulk modulus was typically 6% from the measured one (167 crystals), and the shear modulus 4%, mostly too high (57)."}, "notes": ["The constants are the independent ones, in Voigt's notation, with x along a and y in the plane of a and b.", "The first three moduli are a polycrystal's, as Hill's means of Reuss's and Voigt's bounds, and they give the sound speeds and the Debye temperature. The hydrostatic bulk modulus is a single crystal's, in the limit of zero pressure. The minimum conductivity is Cahill's estimate of what vibrations alone would carry in the same solid fully disordered, at high temperature, and isn't the crystal's.", "An elastically stable crystal can still have unstable vibrations.", "The remaining notes are on the crystal's structure and ground state.", "A real form can lie above another if it is made at high pressure or temperature. DFT can also misrank two forms, as r²SCAN puts rutile above anatase, and hcp Co above bcc.", "The gap in r²SCAN is typically 20 to 30% too narrow, by our tests."], "values": {"bulk_modulus_GPa": 94.8, "shear_modulus_GPa": 74.3, "young_modulus_GPa": 177, "poisson_ratio": 0.19, "elastically_stable": true, "elastic_constants_GPa": {"C11": 182, "C12": -5.4, "C13": 54.1, "C33": 371, "C44": 48.4}, "density_g_per_cm3": 2.89, "hydrostatic_bulk_modulus_GPa": 85.0, "bulk_modulus_bounds_GPa": [85.0, 105], "shear_modulus_bounds_GPa": [68.3, 80.3], "universal_anisotropy_index": 1.1, "bulk_over_shear_modulus": 1.28, "young_moduli_along_x_y_z_GPa": [173, 173, 338], "linear_compressibilities_along_x_y_z_per_TPa": [5.31, 5.31, 1.15], "longitudinal_sound_speed_km_per_s": 8.19, "transverse_sound_speed_km_per_s": 5.07, "mean_sound_speed_km_per_s": 5.59, "debye_temperature_K": 735, "minimum_lattice_thermal_conductivity_W_per_m_K": 2.0}, "measured": ["Measured on SiP2O7 (AIII, monoclinic, P21/c): density 3.046 g/cm³ (single crystal, X-ray density, X-ray diffraction)."], "structure": {"cell": {"a": 4.718, "c": 12.032}, "sites": [["Si", "2b", 0, 0, 0], ["P", "4f", "1/3", "2/3", 0.12], ["O", "2c", "1/3", "2/3", 0.25], ["O", "12i", 0.0637, 0.3298, 0.086]], "relaxed_in": "r²SCAN", "starting_structure": "a measured one from the Crystallography Open Database"}, "ground_state": {"method": "r²SCAN", "program": "dft", "energy_above_hull_meV_per_atom": 6, "magnetic_order": "none"}, "notes_on_the_results": {"notes": ["The remaining notes are on the crystal's structure and ground state.", "The crystal's relaxation began in space group P6_3 with 20 atoms in the primitive cell, and ended within 0.03 Å of the higher symmetry of space group P6_3/m.", "The crystal lies 6 meV per atom above another structure of this formula, a measured one (COD 8103663) in space group P2_1/c."]}, "run_times": {"this_property": ["r²SCAN relaxation in a fixed cell for the elastic constants, 5 runs (20 atoms, 108 k-points): from 4 s (1 step) to 18 s (5 steps) on 16 vCPUs (AMD EPYC), summing to 56 s."]}}